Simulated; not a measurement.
{"formula": "CaTiN2", "space_group": "Pna2_1", "property": "refractive index and optical absorption", "method": {"name": "r²SCAN by independent particles, moved to HSE06's gap, without excitons, local fields, phonons or spin–orbit coupling", "program": "dft", "known_error": "In our tests on 54 crystals with direct gaps over 1.2 eV, it missed the refractive index measured below the gap by 3% on average, while Abbe numbers were about a quarter too high, and absorption near the edge was often only half the measured."}, "notes": ["The onsets share the error of HSE06's gap. In our tests on 150 semiconductors to which it gave 1 to 4 eV, HSE06 missed the measured gap by 0.3 eV on average, and was up to about 1 eV too narrow in ionic ones.", "The remaining notes are on the crystal's structure and ground state.", "The gap in r²SCAN is typically 20 to 30% too narrow, by our tests."], "values": {"refractive_index_at_long_wavelengths": 2.42, "electronic_permittivity": 5.87, "refractive_index_at_589_nm": 2.57, "refractive_index_at_589_nm_by_polarisation": {"along a": 2.6, "along b": 2.53, "along c": 2.57}, "birefringence_at_long_wavelengths": 0.054, "birefringence_at_589_nm": 0.07, "abbe_number": 13, "onset_of_direct_absorption_at_1_per_μm_eV": 3.51, "onset_above_band_gap_eV": 0.4, "onset_of_direct_absorption_at_10_per_μm_eV": 3.83, "direct_absorption_at_589_nm_per_μm": 0, "efficiency_of_an_ideal_solar_cell_0.5_μm_thick_by_direct_absorption_percent": 1.7}, "structure": {"cell": {"a": 6.025, "b": 7.364, "c": 5.288}, "sites": [["Ca", "4a", 0.0871, 0.1206, 0], ["Ti", "4a", 0.0663, 0.6264, 0.0251], ["N", "4a", 0.0449, 0.5929, 0.3797], ["N", "4a", 0.1171, 0.1604, 0.4622]], "relaxed_in": "r²SCAN", "starting_structure": "a calculated one from the Alexandria database"}, "ground_state": {"method": "r²SCAN", "program": "dft", "energy_above_hull_meV_per_atom": 14, "magnetic_order": "none"}, "notes_on_the_results": {"notes": ["Every transition is moved up by 0.69 eV, which makes the least direct gap 3.16 eV, as in HSE06. The band gap in HSE06 is 3.10 eV, and without phonons nothing is absorbed between the two.", "The transition across r²SCAN's least direct gap, at Γ, is weak: its Kane energy 2|p|²/m is 0.05 eV, as a mean over polarisations (0.00 along a, 0.00 along b and 0.16 along c). The first transition at that point whose mean Kane energy is 1 eV or more lies 0.47 eV higher.", "Direct absorption that is under 1 per μm, but can still matter in a thick piece, begins at the least direct gap of 3.16 eV.", "Some polarisation reaches 1 per μm at 3.44 eV, and at 3.55 eV all of them do, a spread of 0.11 eV. By axis, it is first reached at 3.44 eV along a, 3.51 eV along b and 3.55 eV along c.", "Up to 10 eV, the mean ε₂, smoothed by 0.1 eV, has peaks of 8.6 at 4.4 eV and 7.7 at 6.9 eV.", "Sunlight (AM1.5G) offers 1.3 mA/cm² above the band gap of 3.10 eV, of which a film 500 nm thick on a mirror, with no reflection at its front, absorbs 0.7 by direct transitions. With only the radiative loss of a perfect absorber with that gap, a film's efficiency would be 1.7%.", "The remaining notes are on the crystal's structure and ground state.", "The crystal lies 14 meV per atom above another structure of this formula, a measured one (COD 4002732) in space group Pmmn."]}, "run_times": {"this_property": ["HSE06 single point with band energies (16 atoms, 54 k-points, bands at 5 k-points): 20 s on 16 vCPUs (AMD EPYC).", "r²SCAN single point with independent-particle optics (16 atoms, 72 k-points, 36-point k-mesh for the optics, 154 bands, k·p interpolation between the k-points): 68 s on 4 vCPUs (AMD EPYC).", "r²SCAN single point with independent-particle optics (16 atoms, 72 k-points, 1 k-point for the optics, 64 empty bands): 26 s on 4 vCPUs (AMD EPYC).", "Together these used 12 vCPU-minutes."]}}